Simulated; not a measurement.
{"formula": "Ba3SrGe2O8", "space_group": "P-3m1", "property": "large polarons", "method": {"name": "r²SCAN, by Fröhlich's model and Feynman's solution of it, from the band masses, the Born charges and the vibrations at Γ", "program": "dft", "known_error": "In our tests on six simple semiconductors and halides, the electrons' coupling lay within 20% of the value that follows from measurements in five (listed by Devreese, arXiv:cond-mat/0004497) and was half of it in CuCl (whose measured phonon we took from memory), and holes, edges of d or f bands and compounds of Pb, Bi or Po weren't tested."}, "notes": ["Masses are in electron masses, at the polar phonons' energy from each band edge, and α is the Fröhlich coupling. The model leaves out short-range forces, which can trap a carrier whatever its α.", "The remaining notes are on the crystal's structure and ground state.", "The gap in r²SCAN is typically 20 to 30% too narrow, by our tests."], "caution": "Some of these results are doubtful; see the notes after them.", "structure": {"cell": {"a": 5.999, "c": 7.609}, "sites": [["Ba", "1a", 0, 0, 0], ["Ba", "2d", "1/3", "2/3", 0.3351], ["Sr", "1b", 0, 0, 0.5], ["Ge", "2d", "1/3", "2/3", 0.794], ["O", "2d", "1/3", "2/3", 0.0207], ["O", "6i", 0.1771, 0.8229, 0.7026]], "relaxed_in": "r²SCAN", "starting_structure": "a calculated one from the Alexandria database"}, "values": {"electron_frohlich_coupling": null, "electron_polaron_binding_meV": null, "electron_polaron_mass_m_e": null, "hole_frohlich_coupling": null, "hole_polaron_binding_meV": null, "hole_polaron_mass_m_e": null, "mean_longitudinal_polar_phonon_meV": null}, "ground_state": {"method": "r²SCAN", "program": "dft", "energy_above_hull_meV_per_atom": 36, "magnetic_order": "none"}, "notes_on_the_results": {"notes": ["A vibration at Γ is imaginary, at 62i cm⁻¹, so the crystal would distort. That vibration's kinetic energy is 56% O and 41% Ba.", "ε∞ is 3.38. What follows is for the undistorted crystal, and leaves out any vibration that stays imaginary with the long wave's own field. By the others, 1/ε∞ − 1/ε₀, as a mean over directions, is 0.250. The longitudinal polar modes that screen most lie between 16 and 98 meV. One mean stands for them only roughly. Of all this, only ε∞ counts as a value.", "Electrons, at Γ: the conductivity mass is 0.40, and α uses ⟨√m⟩² = 0.40. Summed over the polar modes, α is 3.04, and with a mean phonon of 41 meV the length √(ħ/2mω) is 15.3 Å. The polaron is bound by 129 meV, and its mass is 0.76. None of these numbers for the electrons counts as a value, since the crystal would distort.", "Holes, at Γ: the conductivity mass is 3.9, and α uses ⟨√m⟩² = 3.5, over 2 bands. Summed over the polar modes, α is 9.06, and with a mean phonon of 40 meV the length √(ħ/2mω) is 5.2 Å. The polaron is bound by 467 meV, and its mass is 710. With the band's anisotropy, the coupling is taken to add to the polaron's mass as α = 11.02 would in a round band. The bands' mixing, which is left out, would make the polaron heavier. By direction and band, the masses run from about 1.6 to 11 or more, so one mass stands for them only roughly. The polaron's binding and mass are unsure, since so strongly coupled a carrier may well trap itself and hop, which a large polaron's model doesn't describe. None of these numbers for the holes counts as a value, since the crystal would distort, and since in r²SCAN another valley at K, or a flat stretch of the band, lies within 0.05 eV of their edge, and the model leaves that out."]}, "run_times": {"this_property": ["r²SCAN DFPT Γ-point phonons, permittivity and Born charges with their ground state (14 atoms, 36 k-points, further k-points of its own for the field's response): 31 s on 16 vCPUs (Intel Xeon).", "r²SCAN single point with band energies, 3 runs (14 atoms, 36 k-points): from 11 s (bands at 4 k-points) to 29 s (bands at 56 k-points) on 4 vCPUs (Intel Xeon), summing to 53 s.", "Together these used 12 vCPU-minutes."]}}